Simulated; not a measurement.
{"material": "amorphous Si₇₀P₁₆Ge₁₄ oxide", "family": "silicate glasses and oxynitrides", "design": {"base": "Si", "second": "Ge", "second_percent": 14, "third": "P", "third_percent": 16, "fourth": null, "fourth_percent": 0, "nitrogen": 0}, "nominal_atomic_percent": {"Ge": 4.55, "O": 67.53, "P": 5.19, "Si": 22.73}, "method": "One cell of this glass, which learned potentials quenched from the melt and DFT then relaxed. One cell's values scatter about the glass's. Springs kept the hot anions from pairing. So fast a quench leaves more disorder than a real glass has, and the composition may really crystallise or unmix. VASP then calculated the cells in r²SCAN+rVV10 at one k-point, without spin. A cell counts as relaxed if no force is over 0.15 eV/Å. A learned potential proposes how the ions follow a strain or a field, and directions in which it slides are pinned. That can leave one cell's modulus a fifth too high. The moduli are Voigt's averages, an upper bound. Neighbours are counted within 1.32 times the cation's usual distance to its three nearest anions, and their means are over the cations. The mean bond length averages each kind of bond's median. The formation energy is from the elements' crystals and molecules, whose runs had their own cutoff and k-meshes, with no correction. The electrons' responses are plain r²SCAN's. The spectrum is of independent electrons on a finer mesh, with the empty bands raised by HSE06's shift. Tauc's line is fitted where α is 30,000 to 100,000 per cm, and no gap is given where it ends well below the cells' lowest transitions. The index is at 633 nm, from ε∞ in a finite field, with that spectrum's dispersion.", "check_against_measurements": {"summary": "Against measurements on dense films and bulk glasses of oxides and oxynitrides, this method's mean error, and its root-mean-square error in a change, were: density 1% low and 5% (45 cases); Young's modulus 18% low and 21% (29 cases); index 1% high and 3% (34 cases); dielectric constant κ 3% low and 37% (76 cases); Tauc gap 13% low and 23% (31 cases, and 1 with no value). Over amorphous materials of all sorts, they were 1% high and 2% for 50 bond lengths, and 1% high and 13% for 53 coordination numbers. No formation energy or thermal conductivity was compared.", "properties": {"density": {"bar": "met", "least_change_taken_as_resolved": "12%"}, "Young's modulus": {"bar": "missed, with an error in a change of 21% (23% among films), against a bar of 11% and 64% for predicting no change", "least_change_taken_as_resolved": "26%"}, "refractive index": {"bar": "missed, with an error in a change of 4.1% among films, against a bar of 3.5% and 19% for predicting no change", "least_change_taken_as_resolved": "7%"}, "dielectric constant κ": {"bar": "missed, with an error in a change of 37% (45% among films), against a bar of 15% and 90% for predicting no change", "least_change_taken_as_resolved": "57%"}, "Tauc gap": {"bar": "missed, with an error in a change of 23%, against a bar of 9% and 39% for predicting no change", "least_change_taken_as_resolved": "26%"}, "mean bond length": {"bar": "missed, with an error in a change of 2.7% among films, against a bar of 2% and 22% for predicting no change", "least_change_taken_as_resolved": "4%"}, "mean coordination number": {"bar": "missed, with an error in a change of 13% (15% among films), against a bar of 10% and 69% for predicting no change", "least_change_taken_as_resolved": "17%"}}}, "atoms_in_the_cell": {"Ge": 5, "O": 66, "P": 4, "Si": 23}, "density_g_per_cm3": 2.446, "youngs_modulus_gpa": 55.791, "mean_coordination": 4.0, "mean_bond_length_angstrom": 1.633, "formation_energy_ev_per_atom": -2.683, "static_dielectric_constant": 4.212, "refractive_index": 1.486, "tauc_gap_ev": 5.573, "bulk_modulus_gpa": 30.586, "shear_modulus_gpa": 23.324, "electronic_dielectric_constant": 2.184, "hse06_gap_between_levels_at_gamma_ev": 5.359, "failures": [], "structure_from_the_learned_potential": {"cubic_cell_side_angstrom": 11.456, "positions_angstrom": {"Ge": [[6.446, 10.921, 9.546], [2.631, 1.448, 3.306], [6.869, 7.646, 1.437], [8.335, 4.221, 3.461], [1.403, 10.71, 5.729]], "O": [[8.897, 2.38, 11.209], [1.093, 10.9, 0.867], [4.636, 5.447, 2.634], [3.169, 7.593, 8.256], [7.596, 10.022, 2.974], [2.745, 0.576, 10.513], [5.202, 0.682, 9.519], [5.48, 8.719, 1.408], [7.227, 7.894, 9.59], [5.611, 0.057, 4.04], [0.451, 6.759, 10.856], [8.787, 2.908, 4.501], [6.3, 2.09, 5.273], [6.394, 10.242, 7.955], [0.25, 9.788, 4.823], [3.07, 0.85, 1.741], [1.77, 2.633, 5.993], [6.72, 4.648, 3.959], [3.526, 10.137, 8.891], [5.776, 9.723, 10.668], [9.098, 6.282, 7.675], [1.629, 2.822, 2.868], [10.671, 7.95, 6.393], [1.266, 8.907, 9.308], [4.557, 5.613, 7.374], [0.22, 4.621, 9.482], [4.11, 2.067, 4.063], [2.839, 5.103, 9.25], [9.443, 5.544, 3.8], [3.625, 10.036, 0.527], [2.191, 9.48, 6.719], [10.341, 0.199, 11.141], [6.689, 6.446, 0.163], [0.898, 0.418, 6.963], [4.989, 6.569, 9.843], [10.345, 8.014, 9.03], [1.198, 4.246, 0.399], [8.496, 8.871, 7.277], [1.62, 2.698, 8.572], [8.5, 8.246, 1.441], [8.73, 3.802, 8.325], [8.454, 1.755, 6.831], [9.935, 1.557, 8.955], [8.347, 3.958, 1.761], [0.301, 5.145, 2.486], [1.259, 4.885, 7.158], [9.552, 8.673, 3.964], [6.723, 6.897, 3.009], [10.8, 3.013, 6.884], [6.118, 7.689, 7.014], [5.282, 6.308, 4.946], [10.777, 2.85, 1.599], [2.136, 0.168, 4.401], [7.961, 0.129, 10.022], [6.739, 9.619, 5.45], [8.152, 0.322, 4.738], [0.123, 4.498, 4.879], [6.348, 2.166, 2.755], [10.082, 4.822, 0.019], [6.998, 5.178, 6.748], [0.131, 7.112, 4.161], [10.992, 9.099, 11.284], [7.127, 5.399, 9.406], [10.136, 10.282, 1.945], [5.749, 11.305, 1.185], [3.287, 1.021, 7.802]], "P": [[5.208, 10.069, 0.638], [6.543, 6.691, 10.074], [5.603, 1.645, 3.897], [5.728, 5.778, 3.531]], "Si": [[7.021, 10.704, 4.306], [3.673, 0.266, 9.194], [7.931, 1.808, 5.322], [10.88, 8.397, 4.857], [0.065, 8.159, 10.108], [5.765, 6.205, 6.49], [9.247, 1.059, 10.341], [2.608, 11.346, 0.534], [9.527, 2.535, 7.746], [0.137, 5.17, 10.988], [6.936, 9.091, 6.969], [3.866, 6.224, 8.692], [0.597, 3.772, 6.186], [11.003, 10.505, 0.586], [11.066, 5.618, 3.849], [1.89, 1.679, 7.328], [1.548, 4.322, 8.651], [9.634, 7.794, 7.62], [9.512, 3.478, 0.758], [8.003, 5.179, 8.027], [9.001, 9.321, 2.585], [0.7, 3.699, 1.866], [2.506, 9.054, 8.271]]}}, "structure_relaxed_by_dft": {"cubic_cell_side_angstrom": 11.411, "positions_angstrom": {"Ge": [[6.427, 10.863, 9.503], [2.635, 1.473, 3.299], [6.848, 7.6, 1.445], [8.279, 4.195, 3.443], [1.405, 10.68, 5.703]], "O": [[8.83, 2.365, 11.152], [1.101, 10.89, 0.9], [4.591, 5.421, 2.618], [3.174, 7.563, 8.209], [7.541, 9.97, 2.944], [2.738, 0.597, 10.469], [5.2, 0.689, 9.478], [5.455, 8.674, 1.404], [7.233, 7.861, 9.577], [5.562, 0.068, 4.021], [0.447, 6.73, 10.797], [8.756, 2.885, 4.481], [6.278, 2.074, 5.274], [6.344, 10.187, 7.911], [0.243, 9.771, 4.796], [3.097, 0.881, 1.736], [1.785, 2.624, 5.942], [6.665, 4.616, 3.951], [3.519, 10.102, 8.869], [5.746, 9.668, 10.621], [9.075, 6.254, 7.643], [1.608, 2.824, 2.851], [10.657, 7.932, 6.391], [1.256, 8.873, 9.256], [4.542, 5.543, 7.374], [0.186, 4.603, 9.41], [4.112, 2.108, 4.044], [2.81, 5.103, 9.252], [9.382, 5.528, 3.786], [3.616, 10.011, 0.534], [2.199, 9.453, 6.687], [10.308, 0.207, 11.127], [6.676, 6.396, 0.171], [0.882, 0.428, 6.938], [4.987, 6.565, 9.811], [10.27, 8.021, 9.021], [1.172, 4.214, 0.368], [8.45, 8.832, 7.218], [1.63, 2.697, 8.532], [8.488, 8.187, 1.453], [8.715, 3.774, 8.299], [8.45, 1.723, 6.812], [9.942, 1.543, 8.93], [8.278, 3.968, 1.738], [0.279, 5.143, 2.445], [1.283, 4.878, 7.111], [9.485, 8.648, 3.991], [6.676, 6.862, 3.018], [10.78, 3.002, 6.846], [6.084, 7.625, 7.002], [5.223, 6.259, 4.934], [10.701, 2.846, 1.593], [2.174, 0.175, 4.391], [7.955, 0.099, 9.959], [6.663, 9.548, 5.407], [8.103, 0.29, 4.729], [0.118, 4.488, 4.837], [6.364, 2.158, 2.762], [10.01, 4.808, 11.405], [6.984, 5.133, 6.705], [0.123, 7.098, 4.137], [10.979, 9.07, 11.271], [7.099, 5.375, 9.362], [10.099, 10.246, 1.971], [5.759, 11.252, 1.168], [3.29, 1.017, 7.749]], "P": [[5.195, 10.023, 0.635], [6.536, 6.662, 10.044], [5.592, 1.652, 3.891], [5.677, 5.743, 3.522]], "Si": [[6.96, 10.645, 4.278], [3.669, 0.279, 9.154], [7.911, 1.782, 5.31], [10.836, 8.376, 4.851], [0.061, 8.14, 10.073], [5.731, 6.143, 6.469], [9.222, 1.047, 10.299], [2.611, 11.33, 0.54], [9.522, 2.514, 7.72], [0.112, 5.148, 10.92], [6.885, 9.034, 6.927], [3.856, 6.198, 8.675], [0.612, 3.767, 6.136], [10.973, 10.474, 0.617], [11.008, 5.609, 3.816], [1.892, 1.68, 7.288], [1.541, 4.32, 8.613], [9.595, 7.773, 7.598], [9.439, 3.469, 0.741], [7.984, 5.145, 7.99], [8.961, 9.278, 2.593], [0.678, 3.688, 1.842], [2.506, 9.022, 8.235]]}}, "run_times": ["melt and quench on the learned potential PET-MAD-S 1.6 (with VASP's single points, to correct its pressure), 6 runs (98 to 102 atoms): 4,239 to 5,712 s each on 4 vCPUs (AMD EPYC).", "r²SCAN+rVV10 relaxation in VASP, 6 runs (98 to 102 atoms): 316 to 818 s each on 16 vCPUs (AMD EPYC, Intel Xeon).", "r²SCAN response to a field in VASP, 4 runs (98 to 102 atoms): 970 to 2,002 s each on 16 vCPUs (AMD EPYC).", "r²SCAN response to a field in VASP (again, by damped steps, as the Born charges had missed their sum rule), 4 runs (98 to 102 atoms): 1,234 to 1,799 s each on 16 vCPUs (AMD EPYC).", "r²SCAN+rVV10 force constants in VASP, 4 runs (98 to 102 atoms): 503 to 1,126 s each on 16 vCPUs (AMD EPYC, Intel Xeon).", "r²SCAN+rVV10 elastic constants in VASP, 6 runs (98 to 102 atoms): 847 to 2,669 s each on 16 vCPUs (AMD EPYC, Intel Xeon).", "HSE06 levels in VASP, 4 runs (98 to 102 atoms): 104 to 223 s each on 16 vCPUs (AMD EPYC, Intel Xeon).", "r²SCAN optical spectrum in VASP, 4 runs (98 to 102 atoms): 386 to 437 s each on 16 vCPUs (AMD EPYC)."]}